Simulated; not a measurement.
{"step": "CH3OH* + O* → CH3O* + OH*", "face": "Ru(10-15)", "about": "Part of a network of reactions for the thermal atomic layer deposition of Ru on itself. The slab was cut from the crystal at rev-vdW-DF2's lattice (a = 2.711, c = 4.276 Å), and is 7.2 Å thick, with its lowest 50% of atoms held. It has narrow (0001) terraces, between steps of both close-packed sorts. In rev-vdW-DF2's tests of this slab with Cl, CO and an adatom, a finer k-mesh than the energies' moved an energy of adsorption by up to 0.01 eV (0.6%), a wider cell (where the site was the same) by 0.01 eV (0.6%), and more held layers by 0.13 eV (7.0%), where the percentages are of those energies' mean size.", "method": "Plane-wave PAW DFT in our DFT code. rev-vdW-DF2 made the structures and vibrations, from starts that learned potentials proposed, and r²SCAN+rVV10, optB88-vdW and RPBE are single points on those structures. optB88-vdW is close kin to rev-vdW-DF2, so their agreement shows little, and RPBE has no dispersion, so it binds large fragments too weakly. A star marks what is adsorbed. Each fragment is alone in its cell on a clean face, where a film that grows is crowded and rough. Energies are electronic, with no zero-point energy unless they say so. The slab is Ru80, with its lowest 40 atoms held, in a cell of 1.35 nm² by 22.5 Å, with a dipole correction. Its k-mesh is 2×2 shifted for structures and 3×3 for energies, which are extrapolated from a Gaussian smearing of 0.2 eV. Each energy had a search for lower electronic states. rev-vdW-DF2's also tested for a magnet, and the other methods have spin only where it found one. Wavenumbers are with the slab held still, so by the reduced mass the stretch of a bond to one of its atoms is too low, by up to about half where that atom is much the lighter. Reactants and products are each at their lowest found, and apart, from runs that aren't among those timed here. Atoms count as bonded within 1.22 times the sum of their covalent radii plus 0.1 Å, and hollows of different stacking aren't told apart.", "search": "The learned potential PET-MAD began 18 scans and 40 guesses with the bonds half made, and refined the lowest, which it also tried at 24 other places. Another learned potential climbed from 32 copies of the lowest tops. DFT tried 4 of the lowest paths, and a lower one may exist. Moves between sites and conformers are taken to be faster than the step. One calculator jumped between all these structures, which is the likely cause of any warning on its trajectory's energy.", "known_errors": ["Against 15 barriers of small molecules on Ru, Rh, Ir and NiAl, derived from measurements (three are those of functionals that match molecular beams, one of them RPBE), the mean absolute error was 0.41 eV (46% of the mean size) in rev-vdW-DF2, 0.50 (55%) in r²SCAN+rVV10, 0.35 (39%) in optB88-vdW and 0.16 (18%) in RPBE. On average rev-vdW-DF2 put the 7 from the gas 0.56 eV (77%) too low, the 5 splittings on the surface 0.29 eV (31%) too low and the 3 recombinations 0.28 eV (22%) too high. In rev-vdW-DF2, 29 differences between them of over 0.2 eV (0.87 on average) were 58% off, and 86% had the right sign. So rev-vdW-DF2 missed our pass mark (0.2 eV and 25%, with differences under 50% off and 85% right in sign). RPBE met it. Trends between faces are barely tested. No measured case had a halogen, a precursor or a large ligand, or was on Mo or a silicide.", "A random 162 steps were searched again on PET-MAD alone, about three times as hard and from another seed. In rev-vdW-DF2 its top was over 0.1 eV lower (about 14% of a typical barrier) in 24, and that much higher in 11. Only 10 of the lower ones were converged saddles that lead to the products, and those were at most 0.5 eV lower.", "As a test of the program alone, VASP made r²SCAN+rVV10 single points on the same structures for 1099 steps of smaller fragments without spin. Its barriers differed from our DFT code's by a mean 0.004 eV (0.6% of their mean size), and by at most 0.03."], "outcome": "The top is a saddle that was converged on DFT's forces, with a negative curvature along its mode. DFT relaxations from its two sides gave the structures before and after it. Those could stop at 0.05 eV/Å, so either may be a shelf and no true minimum.", "top_above_the_reactants_eV": {"rev-vdW-DF2": 0.45, "r²SCAN+rVV10": 0.48, "optB88-vdW": 0.45, "RPBE": 0.65, "range": "0.20 eV, 39% of their mean size (0.03 eV without RPBE)"}, "reaction_energy_eV": {"rev-vdW-DF2": -0.43, "r²SCAN+rVV10": -0.45, "optB88-vdW": -0.46, "RPBE": -0.42, "range": "0.04 eV, 9% of their mean size (0.03 eV without RPBE)", "signs": "agree"}, "rates": {"about": "By transition-state theory, at kT/h over the highest in free energy of the top and the two sides, with no tunnelling, diffusion or count of equivalent paths. Where two fragments meet, a constant is per site, and is to be multiplied by both coverages. The adsorbate's atoms vibrate harmonically on a rigid slab, with imaginary modes and those under 50 cm⁻¹ raised to that, which understates the entropy of what is loosely bound.", "°C": [200, 300, 400], "forward": {"rev-vdW-DF2_zero_point_change_to_the_top_eV": -0.13, "rev-vdW-DF2_prefactor_over_the_top_at_300_°C_per_s": "9.6e+11", "log10_rate_constant_per_s": {"rev-vdW-DF2": [8.5, 9.1, 9.5], "r²SCAN+rVV10": [8.2, 8.9, 9.3], "optB88-vdW": [8.5, 9.1, 9.5], "RPBE": [6.4, 7.4, 8.1], "range": [2.1, 1.7, 1.4], "range_without_RPBE": [0.3, 0.2, 0.2]}}, "backward": {"rev-vdW-DF2_zero_point_change_to_the_top_eV": -0.1, "rev-vdW-DF2_prefactor_over_the_top_at_300_°C_per_s": "1.1e+12", "log10_rate_constant_per_s": {"rev-vdW-DF2": [3.7, 5.2, 6.2], "r²SCAN+rVV10": [3.2, 4.7, 5.8], "optB88-vdW": [3.5, 4.9, 6.0], "RPBE": [1.8, 3.6, 4.8], "range": [1.9, 1.6, 1.4], "range_without_RPBE": [0.5, 0.5, 0.4]}}}, "in_rev-vdW-DF2": {"apart": {"CH3OH*": "O to 1 Ru", "O*": "O to 2 Ru", "CH3O*": "O to 2 Ru", "OH*": "O to 2 Ru"}, "along_the_path": {"before": {"eV_against_the_top_on_the_structures_mesh": -0.34, "parting_O5–H6_Å": 0.99, "forming_H6–O7_Å": 1.88, "bonded": "O to 1 Ru; O to 2 Ru"}, "top": {"eV_against_the_top_on_the_structures_mesh": 0.0, "parting_O5–H6_Å": 1.33, "forming_H6–O7_Å": 1.14, "bonded": "O to 1 Ru; O to 2 Ru"}, "after": {"eV_against_the_top_on_the_structures_mesh": -0.03, "parting_O5–H6_Å": 1.63, "forming_H6–O7_Å": 1.02, "bonded": "O to 1 Ru; O to 2 Ru"}}, "at_the_top": {"bonds_to_the_slab_Å": {"O5–Ru(s)": [2.08], "O7–Ru(s)": [2.01, 2.02]}, "own_bonds_Å": {"C1–H2": 1.1, "C1–H3": 1.11, "C1–H4": 1.11, "C1–O5": 1.42, "H6–O7": 1.14}, "bader_charge_e": -0.94, "bader_charges_e": {"C1": 0.5, "H2": 0.02, "H3": -0.0, "H4": -0.01, "O5": -1.05, "H6": 0.6, "O7": -0.99}, "work_function_eV": {"clean": 4.87, "with_it": 4.87}, "d_band_centre_of_the_bonded_atoms_when_clean_eV": -1.42, "largest_move_of_a_slab_atom_Å": 0.08, "wavenumbers_cm-1": "618i 59 137 163 192 224 316 373 503 704 1032 1111 1125 1241 1395 1405 1411 1495 2817 2865 2955", "structure_Å": "C1 0.00 0.00 2.01; H2 0.02 -0.25 3.09; H3 1.04 0.02 1.62; H4 -0.42 1.02 1.88; O5 -0.76 -0.98 1.32; H6 -2.04 -1.05 1.64; O7 -3.17 -1.16 1.48; Ru(s) -1.13 -0.92 -0.73; Ru(s) -3.45 0.24 0.05; Ru(s) -3.14 -2.57 0.05"}}, "run_times": ["a search for a fragment's poses with the learned potential PET-MAD (86 atoms): 232 s on 16 vCPUs (AMD EPYC).", "a search for a step's saddles with the learned potential PET-MAD (87 atoms): 664 s on 16 vCPUs (AMD EPYC).", "rev-vdW-DF2 search for a saddle and its ends in our DFT code, with the learned potential PET-MAD choosing the steps, 2 runs (87 atoms): 687 to 1,014 s each on 16 vCPUs (AMD EPYC).", "rev-vdW-DF2 relaxation of a slab in our DFT code (80 atoms): 45 s on 16 vCPUs (AMD EPYC).", "rev-vdW-DF2 single point on a slab in our DFT code, with a search for lower electronic states, 3 runs (80 to 87 atoms): 29 to 476 s each on 16 vCPUs (AMD EPYC, Intel Xeon).", "r²SCAN+rVV10 single point on a slab in our DFT code, with a search for lower electronic states, 2 runs (80 to 87 atoms): 156 to 233 s each on 16 vCPUs (AMD EPYC).", "optB88-vdW single point on a slab in our DFT code, with a search for lower electronic states, 2 runs (80 to 87 atoms): 54 to 96 s each on 16 vCPUs (AMD EPYC, Intel Xeon).", "RPBE single point on a slab in our DFT code, with a search for lower electronic states, 2 runs (80 to 87 atoms): 37 to 107 s each on 16 vCPUs (AMD EPYC).", "searches for saddles and their ends with a learned potential, and not DFT (87 atoms): 33 s on one shared H100.", "rev-vdW-DF2 force constants of an adsorbate by finite differences in our DFT code, 2 runs (87 atoms): 355 to 550 s each on 16 vCPUs (AMD EPYC)."]}